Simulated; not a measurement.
{"formula": "La7BBr12", "space_group": "R-3", "property": "electric field gradients and quadrupole couplings", "method": {"name": "r²SCAN+rVV10", "program": "dft", "known_error": "In our tests on 74 crystals, none a known magnet or with a U, 83 quadrupole couplings lay typically 10% from the measured ones, but small ones can be far off, and in four salts with nearly degenerate d orbitals Fe's Mössbauer splittings were mostly 1.6 to 3 times too large."}, "notes": ["The gradients are for atoms at rest. Vzz is the tensor's principal value of largest size. A coupling is the size of eQVzz/h, for the isotope's tabulated quadrupole moment Q (Stone, IAEA, INDC(NDS)-0833, 2021). A site's number counts its element's sites in the structure's order.", "The gradients are those of the magnetic state, whose order, uneven filling of the orbitals or slight distortion can give a site a gradient or an asymmetry that the structure's symmetry forbids. Where it makes a site's atoms differ, the largest is given. An NQR line leaves out the hyperfine field of that order, which would split it.", "The remaining notes are on the crystal's structure and ground state.", "r²SCAN+rVV10 can choose the wrong magnetic order, or give one to a crystal that really has none."], "caution": "Some of these results are doubtful; see the notes after them.", "values": {"sites": {"La1": {"Vzz_1e21_V_per_m2": -0.86, "asymmetry": 0.0, "isotope": "139La", "quadrupole_coupling_size_MHz": 4.26, "highest_NQR_line_MHz": 0.914}, "La2": {"Vzz_1e21_V_per_m2": -9.0, "asymmetry": 0.14, "isotope": "139La", "quadrupole_coupling_size_MHz": 44.8, "highest_NQR_line_MHz": 9.59}, "B": {"Vzz_1e21_V_per_m2": 0.009, "asymmetry": 0.0, "isotope": "11B", "quadrupole_coupling_size_MHz": 0.0087, "highest_NQR_line_MHz": 0.0044}, "Br1": {"Vzz_1e21_V_per_m2": -8.45, "asymmetry": 0.86, "Vzz_axis": "at 90° to its shortest bond (to La)", "isotope": "79Br", "quadrupole_coupling_size_MHz": 63.1, "highest_NQR_line_MHz": 35.3}, "Br2": {"Vzz_1e21_V_per_m2": 1.32, "asymmetry": 0.89, "Vzz_axis": "towards a neighbouring La", "isotope": "79Br", "quadrupole_coupling_size_MHz": 9.83, "highest_NQR_line_MHz": 5.53}}}, "structure": {"cell": {"a": 15.137, "c": 10.178}, "sites": [["La", "3a", 0, 0, 0], ["La", "18f", 0.0441, 0.1632, 0.3438], ["B", "3b", 0, 0, 0.5], ["Br", "18f", 0.0221, 0.5876, 0.165], ["Br", "18f", 0.0515, 0.1898, 0.8448]], "relaxed_in": "r²SCAN+rVV10", "starting_structure": "a calculated one from the Alexandria database"}, "ground_state": {"method": "r²SCAN+rVV10", "program": "dft", "energy_above_hull_meV_per_atom": 33, "magnetic_order": "antiferromagnetic"}, "notes_on_the_results": {"notes": ["By Löwdin's projections, Br1's p orbital along the axis of Vzz holds 1.87 electrons, and the two across it 1.76 each on average; Br2's p orbital along the axis of Vzz holds 1.77 electrons, and the two across it 1.78 each on average. These counts move charge from anions to cations, so they compare only between sites with like neighbours, and to about 0.03 electron. In our tests an imbalance of under 0.2 electron followed the gradient poorly.", "Where the asymmetry is near 1, Vzz's sign and axis say little.", "The remaining notes are on the crystal's structure and ground state.", "In r²SCAN+rVV10, a gap as narrow as this crystal's is often half the real one, or less."]}, "run_times": {"this_property": ["r²SCAN+rVV10 single point with electric field gradients (40 atoms, 32 k-points, spin-polarised): 11 min on 16 vCPUs (Intel Xeon).", "r²SCAN+rVV10 single point (40 atoms, 32 k-points, spin-polarised): 8.5 min on 16 vCPUs (Intel Xeon).", "Together these used 5.3 vCPU-hours."]}}